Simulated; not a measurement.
{"formula": "RbZnMoF6", "space_group": "Imma", "property": "a calculation that gave no result", "of": {"calculation": "magnetocrystalline anisotropy", "settings": {"functional": "r2SCAN", "self-consistent": false}}, "method": {"name": "magnetocrystalline anisotropy, for the crystal as relaxed in r²SCAN+U (U = 2.7 eV on Mo)", "program": "dft"}, "notes": ["The remaining notes are on the crystal's structure and ground state.", "The gap in r²SCAN+U may be too narrow, but a U on Mo or W can also open a gap in a crystal that is really a metal.", "r²SCAN+U can choose the wrong magnetic order, or give one to a crystal that really has none."], "caution": "The crystal's structure or ground state is in some doubt; see the notes after the results.", "structure": {"cell": {"a": 7.384, "b": 7.574, "c": 10.726}, "sites": [["Rb", "4e", 0, 0.25, 0.573], ["Zn", "4c", 0.25, 0.25, 0.25], ["Mo", "4a", 0, 0, 0], ["F", "4e", 0, 0.25, 0.3054], ["F", "4e", 0, 0.25, 0.9193], ["F", "16j", 0.2113, 0.0577, 0.1176]], "relaxed_in": "r²SCAN+U (U = 2.7 eV on Mo)", "starting_structure": "a calculated one from the Alexandria database"}, "ground_state": {"method": "r²SCAN+U", "program": "dft", "energy_above_hull_meV_per_atom": 5, "magnetic_order": "ferromagnetic", "kind_of_order_is_decided_in_this_method": false}, "notes_on_the_results": {"notes": ["The anisotropy is not settled, since the spins' response to spin–orbit coupling could not be solved in second variation. Self-consistent runs, which don't need that response, weren't made.", "The remaining notes are on the crystal's structure and ground state.", "The magnetic order is undecided, since the lowest states are too close to rank with confidence.", "The gap depends on the order: in r²SCAN+U and on the same k-points, another state, with opposed spins and no net moment, has a gap that is 0.29 eV wider."]}, "run_times": {"this_calculation": ["r²SCAN single point with force-theorem magnetic anisotropy, stopped by an error (18 atoms, 3×3×3 k-mesh, spin-polarised): 12 s on 16 vCPUs (AMD EPYC).", "r²SCAN single point (18 atoms, 3×3×3 k-mesh, spin-polarised): 47 s on 4 vCPUs (Intel Xeon).", "pymatgen, Ewald sums of magnetic dipoles: 1 s on 4 vCPUs (AMD EPYC).", "Together these used 6.4 vCPU-minutes."]}}